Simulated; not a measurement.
{"formula": "AgP2O6", "space_group": "Cmcm", "property": "infrared spectrum", "method": {"name": "r²SCAN, from the harmonic vibrations at Γ and the Born charges, with those charges from Berry phases, and with the electronic permittivity in HSE06", "program": "dft", "known_error": "In our tests of r²SCAN on 200 measured infrared and Raman lines of 41 crystals, half of the frequencies were within 1.6% and nine in ten within 7%, soft ones worst, but no intensity was compared with a measurement; none of those tests was on a magnet."}, "notes": ["In our tests HSE06's electronic permittivity was 5% below the measured one in MnO, and 7 to 25% below PBEsol+U's in four oxides.", "By symmetry, the optical modes are 8Ag + 9B1g + 5B2g + 5B3g, seen in Raman spectra alone; 5B1u + 8B2u + 7B3u, seen in infrared spectra alone; and 4Au, seen in neither.", "Only a few kinds of bond are examined in naming a mode's motion, so it may also stretch others.", "The magnetic order has less symmetry than the atoms, and the modes are averaged over its domains, so any splitting that it causes is left out.", "The lines are at their harmonic, transverse frequencies. Stability away from Γ wasn't calculated. Intensities are areas, averaged over directions and for a mole of the formula as it's written. A relative one has the largest as 100, and is null where symmetry forbids the line. Brackets give the direction of the field that is absorbed. Only the main shares of the kinetic energy are given.", "The remaining notes are on the crystal's structure and ground state.", "r²SCAN can choose the wrong magnetic order, or give one to a crystal that really has none."], "caution": "The crystal's structure or ground state is in some doubt; see the notes after the results.", "structure": {"cell": {"a": 10.102, "b": 9.009, "c": 4.985}, "sites": [["Ag", "4c", 0, 0.115, 0.25], ["P", "8g", 0.2176, 0.4134, 0.25], ["O", "8e", 0.3452, 0, 0], ["O", "8g", 0.1346, 0.9259, 0.25], ["O", "8g", 0.1655, 0.2589, 0.25]], "relaxed_in": "r²SCAN", "starting_structure": "a calculated one from the Open Quantum Materials Database"}, "values": {"infrared_active_lines": 20, "strongest_line_cm-1": 1183, "its_intensity_km_per_mol": 2604, "total_intensity_km_per_mol": 9574, "highest_polar_longitudinal_frequency_cm-1": 1312, "lines": [{"frequency_cm-1": 66, "symmetry": "B2g", "relative_intensity": null, "raman_active": true, "kinetic_energy": "O 75%, P 25%"}, {"frequency_cm-1": 80, "symmetry": "B1u (∥ c)", "relative_intensity": 0, "raman_active": false, "kinetic_energy": "Ag 51%, O 33%, P 16%"}, {"frequency_cm-1": 85, "symmetry": "B1g", "relative_intensity": null, "raman_active": true, "kinetic_energy": "O 49%, Ag 38%"}, {"frequency_cm-1": 93, "symmetry": "B3g", "relative_intensity": null, "raman_active": true, "kinetic_energy": "Ag 100%"}, {"frequency_cm-1": 98, "symmetry": "B1u (∥ c)", "relative_intensity": 2, "raman_active": false, "kinetic_energy": "O 92%"}, {"frequency_cm-1": 110, "symmetry": "Ag", "relative_intensity": null, "raman_active": true, "kinetic_energy": "Ag 77%, O 16%"}, {"frequency_cm-1": 112, "symmetry": "B1g", "relative_intensity": null, "raman_active": true, "kinetic_energy": "O 37%, Ag 35%, P 28%"}, {"frequency_cm-1": 115, "symmetry": "B2u (∥ b)", "relative_intensity": 1, "raman_active": false, "kinetic_energy": "O 53%, Ag 32%, P 15%"}, {"frequency_cm-1": 149, "symmetry": "B3u (∥ a)", "relative_intensity": 0, "raman_active": false, "kinetic_energy": "O 58%, Ag 27%"}, {"frequency_cm-1": 157, "symmetry": "B2g", "relative_intensity": null, "raman_active": true, "kinetic_energy": "O 79%, P 21%"}, {"frequency_cm-1": 158, "symmetry": "Ag", "relative_intensity": null, "raman_active": true, "kinetic_energy": "O 65%, P 32%"}, {"frequency_cm-1": 245, "symmetry": "Au", "relative_intensity": null, "raman_active": false, "kinetic_energy": "O 89%"}, {"frequency_cm-1": 262, "symmetry": "B3g", "relative_intensity": null, "raman_active": true, "kinetic_energy": "O 93%"}, {"frequency_cm-1": 285, "symmetry": "Au", "relative_intensity": null, "raman_active": false, "kinetic_energy": "O 100%"}, {"frequency_cm-1": 288, "symmetry": "B2g", "relative_intensity": null, "raman_active": true, "kinetic_energy": "O 99%"}, {"frequency_cm-1": 306, "symmetry": "B1u (∥ c)", "relative_intensity": 1, "raman_active": false, "kinetic_energy": "O 99%"}, {"frequency_cm-1": 313, "symmetry": "B3u (∥ a)", "relative_intensity": 5, "raman_active": false, "kinetic_energy": "O 73%, Ag 25%"}, {"frequency_cm-1": 313, "symmetry": "B2u (∥ b)", "relative_intensity": 5, "raman_active": false, "kinetic_energy": "O 63%, Ag 26%"}, {"frequency_cm-1": 320, "symmetry": "B3g", "relative_intensity": null, "raman_active": true, "kinetic_energy": "O 94%"}, {"frequency_cm-1": 325, "symmetry": "B1g", "relative_intensity": null, "raman_active": true, "kinetic_energy": "O 80%, Ag 16%"}, {"frequency_cm-1": 325, "symmetry": "Ag", "relative_intensity": null, "raman_active": true, "kinetic_energy": "O 83%"}, {"frequency_cm-1": 335, "symmetry": "B1g", "relative_intensity": null, "raman_active": true, "kinetic_energy": "O 66%, P 24%"}, {"frequency_cm-1": 353, "symmetry": "B2u (∥ b)", "relative_intensity": 0, "raman_active": false, "kinetic_energy": "O 80%, P 20%"}, {"frequency_cm-1": 381, "symmetry": "B3u (∥ a)", "relative_intensity": 1, "raman_active": false, "kinetic_energy": "O 72%, P 23%"}, {"frequency_cm-1": 389, "symmetry": "Ag", "relative_intensity": null, "raman_active": true, "kinetic_energy": "O 73%, P 21%"}, {"frequency_cm-1": 414, "symmetry": "B1u (∥ c)", "relative_intensity": 33, "raman_active": false, "kinetic_energy": "O 55%, P 45%"}, {"frequency_cm-1": 439, "symmetry": "B2g", "relative_intensity": null, "raman_active": true, "kinetic_energy": "O 62%, P 38%"}, {"frequency_cm-1": 439, "symmetry": "B1g", "relative_intensity": null, "raman_active": true, "kinetic_energy": "O 71%, P 28%"}, {"frequency_cm-1": 467, "symmetry": "B2u (∥ b)", "relative_intensity": 0, "raman_active": false, "kinetic_energy": "O 71%, P 28%"}, {"frequency_cm-1": 509, "symmetry": "B2u (∥ b)", "relative_intensity": 15, "raman_active": false, "kinetic_energy": "O 67%, P 33%"}, {"frequency_cm-1": 519, "symmetry": "Au", "relative_intensity": null, "raman_active": false, "kinetic_energy": "O 95%"}, {"frequency_cm-1": 526, "symmetry": "B3g", "relative_intensity": null, "raman_active": true, "kinetic_energy": "O 95%"}, {"frequency_cm-1": 537, "symmetry": "B3u (∥ a)", "relative_intensity": 0, "raman_active": false, "kinetic_energy": "O 65%, P 33%"}, {"frequency_cm-1": 539, "symmetry": "B1g", "relative_intensity": null, "raman_active": true, "kinetic_energy": "O 70%, P 29%"}, {"frequency_cm-1": 547, "symmetry": "Ag", "relative_intensity": null, "raman_active": true, "kinetic_energy": "O 65%, P 34%"}, {"frequency_cm-1": 693, "symmetry": "B3u (∥ a)", "relative_intensity": 6, "raman_active": false, "kinetic_energy": "O 70%, P 30%"}, {"frequency_cm-1": 719, "symmetry": "Ag", "relative_intensity": null, "raman_active": true, "kinetic_energy": "O 72%, P 28%"}, {"frequency_cm-1": 757, "symmetry": "Au", "relative_intensity": null, "raman_active": false, "kinetic_energy": "P 84%, O 16%", "motion": "stretches P–O"}, {"frequency_cm-1": 777, "symmetry": "B3g", "relative_intensity": null, "raman_active": true, "kinetic_energy": "P 82%, O 18%", "motion": "stretches P–O"}, {"frequency_cm-1": 861, "symmetry": "B2g", "relative_intensity": null, "raman_active": true, "kinetic_energy": "O 85%, P 15%", "motion": "stretches P–O"}, {"frequency_cm-1": 862, "symmetry": "B1u (∥ c)", "relative_intensity": 60, "raman_active": false, "kinetic_energy": "O 85%", "motion": "stretches P–O"}, {"frequency_cm-1": 1030, "symmetry": "B1g", "relative_intensity": null, "raman_active": true, "kinetic_energy": "O 74%, P 26%", "motion": "stretches P–O"}, {"frequency_cm-1": 1038, "symmetry": "B2u (∥ b)", "relative_intensity": 18, "raman_active": false, "kinetic_energy": "O 94%", "motion": "stretches P–O"}, {"frequency_cm-1": 1049, "symmetry": "B1g", "relative_intensity": null, "raman_active": true, "kinetic_energy": "O 96%", "motion": "stretches P–O"}, {"frequency_cm-1": 1078, "symmetry": "B2u (∥ b)", "relative_intensity": 4, "raman_active": false, "kinetic_energy": "O 77%, P 23%", "motion": "stretches P–O"}, {"frequency_cm-1": 1129, "symmetry": "B3u (∥ a)", "relative_intensity": 42, "raman_active": false, "kinetic_energy": "O 67%, P 33%", "motion": "stretches P–O"}, {"frequency_cm-1": 1173, "symmetry": "Ag", "relative_intensity": null, "raman_active": true, "kinetic_energy": "O 60%, P 40%", "motion": "stretches P–O"}, {"frequency_cm-1": 1181, "symmetry": "B1g", "relative_intensity": null, "raman_active": true, "kinetic_energy": "O 57%, P 43%", "motion": "stretches P–O"}, {"frequency_cm-1": 1183, "symmetry": "B2u (∥ b)", "relative_intensity": 100, "raman_active": false, "kinetic_energy": "O 59%, P 41%", "motion": "stretches P–O"}, {"frequency_cm-1": 1185, "symmetry": "Ag", "relative_intensity": null, "raman_active": true, "kinetic_energy": "O 65%, P 35%", "motion": "stretches P–O"}, {"frequency_cm-1": 1206, "symmetry": "B3u (∥ a)", "relative_intensity": 70, "raman_active": false, "kinetic_energy": "O 59%, P 41%", "motion": "stretches P–O"}]}, "ground_state": {"method": "r²SCAN", "program": "dft", "energy_above_hull_meV_per_atom": 0, "magnetic_order": "antiferromagnetic"}, "notes_on_the_results": {"notes": ["The Born charges, as means over directions and each element's atoms, are 2.54 for Ag, 4.36 for P and −1.88 for O. A line's dipole needn't follow from the mean Born charges, since their principal values run from 1.51 to 3.06 for Ag, from 3.15 to 5.70 for P and from −4.03 to −0.79 for O.", "The remaining notes are on the crystal's structure and ground state.", "The crystal's relaxation began in space group C2/c with 18 atoms in the primitive cell, and ended within 0.03 Å of the higher symmetry of space group Cmcm.", "Without a U, the gap in r²SCAN of a compound with moments on an open d shell can be several times too narrow."]}, "run_times": {"this_property": ["r²SCAN finite-difference Γ-point phonons with their ground state (36 atoms, 60 k-points, spin-polarised): 14 min on 16 vCPUs (AMD EPYC).", "r²SCAN single point with Berry-phase polarisation, 28 runs (36 atoms, 128 k-points, spin-polarised): 29 s to 1.8 min each on 16 vCPUs (AMD EPYC), summing to 38 min.", "HSE06 single point (36 atoms, 20 k-points, spin-polarised): 72 s on 16 vCPUs (AMD EPYC).", "HSE06 DFPT permittivity and Born charges with their ground state (36 atoms, 20 k-points, further k-points of its own for the field's response, spin-polarised): 12 min on 32 vCPUs (AMD EPYC).", "Together these used 20 vCPU-hours."]}}